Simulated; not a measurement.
{"formula": "LaPd2ZnGa", "space_group": "I-4m2", "property": "Bader charges", "method": {"name": "r²SCAN, with Bader's analysis of the density", "program": "our DFT code", "known_error": "In our tests on over 100 crystals, our DFT code's and VASP's mean charges of an element differed by 0.01 e in the median, and by about 0.3 e at most, in perchlorates, where our DFT code's match a calculation with all the electrons."}, "notes": ["A Bader charge is not an oxidation state: in a salt it's usually smaller, and in an alloy it also counts how the atoms share the space.", "Our own script averages the atoms' charges, and gives any maximum of the density on a bond between two like atoms of a non-metal or metalloid to those atoms.", "Electrons between the atoms, as in an electride, count as an atom's unless the density has a maximum there."], "values": {"mean_charges_e": {"La": 1.62, "Pd": -1.0, "Zn": 0.19, "Ga": 0.19}, "mean_basin_volumes_Å3": {"La": 22.4, "Pd": 22.4, "Zn": 14.9, "Ga": 16.3}}, "structure": {"cell": {"a": 4.256, "c": 10.873}, "sites": [["La", "2a", 0, 0, 0], ["Pd", "4e", 0, 0, 0.3764], ["Zn", "2c", 0, 0.5, 0.25], ["Ga", "2d", 0, 0.5, 0.75]], "relaxed_in": "r²SCAN", "starting_structure": "a calculated one from the Alexandria database"}, "ground_state": {"method": "r²SCAN", "program": "our DFT code", "energy_above_hull_meV_per_atom": 55, "magnetic_order": "none"}, "run_times": {"this_property": ["Our DFT code, r²SCAN single point with Bader charges (5 atoms, 864 k-points): 14 s on 4 vCPUs (AMD EPYC)."]}}